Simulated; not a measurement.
{"formula": "Hf4TlInC2", "space_group": "P-6m2", "property": "relaxed structure and formation energy", "method": {"name": "r²SCAN", "program": "our DFT code", "known_error": "On alloys and other crystals with few anions or none in our tests, it missed measured formation enthalpies by 0.05 eV per atom and volumes by 1.5% on average. Its competing phases and elements may have used any of our builds. Put on one zero, their energies agreed within 0.13 meV per atom in nine of ten, but about one magnetic run in fifty ended in another state."}, "notes": ["A learned potential took the relaxation's first steps, and DFT finished it. No distortion of lower symmetry was looked for, except any that an order of spins or orbitals brings, so the crystal may be unstable against one.", "The values with spin–orbit coupling rest on a further run, with no atom moved. All the others leave it out. In our tests on six compounds, our DFT code and VASP differed by 0.01 eV per atom on average in the coupling's effect on the formation energy.", "The hull is built from a list of measured and predicted phases of these elements, in the same method. Most of those were relaxed by a learned potential and then loosely by DFT, which in a few left the potential's cell as it was.", "In our tests the cohesive energies of 22 transition metals missed by 0.4 eV per atom on average, and a compound carries its elements' errors in proportion.", "Without spin–orbit coupling, which lowers free atoms of Tl, Pb, Bi and Po, the cohesive energy is too high.", "The states at the Fermi level are averaged over about 0.1 eV.", "A label such as Hf1 counts that element's sites, in the structure's order.", "Our list of phases has no other structure of this formula, so none was compared."], "values": {"formation_energy_eV_per_atom": -0.771, "energy_above_hull_meV_per_atom": 0, "cohesive_energy_eV_per_atom": 6.42, "band_gap_eV": 0.0, "states_at_fermi_level_per_eV_per_atom": 0.23, "unenhanced_sommerfeld_coefficient_mJ_per_K2_per_mol_of_atoms": 0.54, "density_g_per_cm3": 12.42, "volume_Å3_per_atom": 17.67, "magnetic_order": "none", "formation_energy_with_spin_orbit_eV_per_atom": -0.785, "band_gap_with_spin_orbit_eV": 0.0, "states_at_fermi_level_with_spin_orbit_per_eV_per_atom": 0.23, "dimensions_of_bonding": 3, "is_polar": false, "nearest_neighbours_Å": {"Hf–C": 2.27, "Hf–In": 3.13, "Hf–Tl": 3.14}, "neighbours": {"Hf1": "3 C at 2.28 Å, 9 Hf (3 at 3.09 and 6 at 3.32 Å) and 3 In at 3.13 Å", "Hf2": "3 C at 2.27 Å, 9 Hf (3 at 3.09 and 6 at 3.32 Å) and 3 Tl at 3.14 Å", "Tl": "6 Hf at 3.14 Å and 6 Tl at 3.32 Å [anticuboctahedron]", "In": "6 Hf at 3.13 Å and 6 In at 3.32 Å [anticuboctahedron]", "C": "6 Hf (3 at 2.27 and 3 at 2.28 Å) [CHf₆ octahedron, angles 86 to 94°]"}, "lowest_mixture_of_other_formulas": [{"formula": "Hf2InC", "space_group": "P6_3/mmc", "share_of_atoms": 0.5, "formation_energy_eV_per_atom": -0.819, "structure_is_from": "the Materials Project"}, {"formula": "Hf2TlC", "space_group": "P6_3/mmc", "share_of_atoms": 0.5, "formation_energy_eV_per_atom": -0.723, "structure_is_from": "the Materials Project"}], "energy_above_that_mixture_meV_per_atom": 0}, "structure": {"cell": {"a": 3.324, "c": 14.77}, "sites": [["Hf", "2g", 0, 0, 0.3325], ["Hf", "2h", "1/3", "2/3", 0.1683], ["Tl", "1a", 0, 0, 0], ["In", "1d", "1/3", "2/3", 0.5], ["C", "2i", "2/3", "1/3", 0.2498]], "relaxed_in": "r²SCAN", "before_relaxation": {"source": "a calculated one from the Open Quantum Materials Database", "space_group": "P-6m2", "cell": {"a": 3.331, "c": 14.88}, "sites": [["Hf", "2g", 0, 0, 0.3323], ["Hf", "2h", "1/3", "2/3", 0.1692], ["Tl", "1a", 0, 0, 0], ["In", "1d", "1/3", "2/3", 0.5], ["C", "2i", "2/3", "1/3", 0.2502]]}}, "notes_on_the_results": {"notes": ["Through its 3 C, each Hf shares edges with 3 Hf, and corners with 9 Hf (Hf–C–Hf 94 to 180°). That count leaves out Tl and In.", "The formation energy is relative to hcp Hf, hcp Tl, tetragonal In and graphite.", "No lower state came from starting with parallel spins."]}, "run_times": {"relaxation_and_ground_state": ["The learned potential PET-MAD, first guess at the structure, which DFT may not use (8 atoms): 9 s on 4 vCPUs (AMD EPYC).", "Our DFT code, r²SCAN single point, 5 runs (8 atoms): from 13 s (363 k-points, light settings) to 33 s (900 k-points) on 4 vCPUs (Intel Xeon), summing to 1.8 min.", "Our DFT code, r²SCAN relaxation (8 atoms, 363 k-points, 5 steps): 38 s on 4 vCPUs (Intel Xeon).", "Our DFT code, r²SCAN single point with band energies (8 atoms, 432 k-points, bands at 150 k-points): 50 s on 4 vCPUs (Intel Xeon).", "Our DFT code, r²SCAN single point with density of states (8 atoms, 162 k-points, 1,296-point k-mesh for the density of states): 27 s on 4 vCPUs (Intel Xeon).", "Our DFT code, r²SCAN+SOC single point with density of states (8 atoms, 162 k-points, 1,296-point k-mesh for the density of states): 32 s on 16 vCPUs (Intel Xeon).", "Together these used 24 vCPU-minutes."]}}